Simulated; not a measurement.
{"molecule": "Ta(NtBu)H", "what": "The cross section and rate for the ionisation of (tert-butylimido)hydridotantalum by electrons, with its polarisability, in the gas", "formula": "C4H10NTa", "ligands": {"NtBu": "tert-butylimido"}, "about": "Each species is calculated as one molecule in vacuum, in its lowest form found. Molecules are chosen to fill series, and some have never been made.", "series": ["The ions of M(NtBu)H, in the gas", "The ions of Ta(NtBu)X, in the gas", "The ions of Ta(NtBu)Hₙ, in the gas"], "method": {"structure": "The lowest form found of the neutral, a singlet, from starts that the learned potential OrbMol-v2 proposed. It was relaxed in ωB97X-D3(BJ), in PySCF.", "cross_section": "The binary-encounter-Bethe (BEB) model of Kim and Rudd (Phys. Rev. A 50, 3954), a formula with no fitted constant, on the binding and kinetic energies of Hartree–Fock orbitals from PySCF 2.15.1. Those are in def2-TZVP. The level with the largest share (94%) of the orbital that ωB97X-D3(BJ)'s ion lacks is moved to ωB97M-V's vertical ionisation energy, as is any that lies above that, and the others keep Hartree–Fock's energies, which are often too deep. The rates depend strongly on those levels, so they're rougher than the peak. It's the total over all the ions that a collision gives, but leaves out excitation followed by autoionisation. Orbitals of like energies are listed together. Atoms beyond Ne have that basis uncontracted, and SBKJC core potentials, after Huo and Kim (Chem. Phys. Lett. 319, 576). Ionisation from those cores is left out.", "on_G₀W₀'s_levels": "The same sum, on ωB97X-D3(BJ)'s orbitals in that basis, with their binding energies from PySCF's G₀W₀ (density-fitted, by analytic continuation), and with no level moved. Each estimates a band of the photoelectron spectrum, without spin–orbit coupling, though beyond about 20 eV a real band often breaks up into satellites. Levels that DFT puts deeper than 40 eV only keep DFT's energies, and are marked so. A level's make-up is Löwdin's, in the free atoms' orbitals. Each spin has levels of its own, which only roughly stand for the ion's multiplets.", "dipole_and_polarisability": "ωB97M-V without its VV10 term, in PySCF, with all electrons in x2c-TZVPPall and diffuse functions. The polarisability is the electronic part alone, from the dipole in small static fields."}, "checks_against_measurements": ["On 1 measured peak cross section of a transition metal's compound, BEB on Hartree–Fock's levels is off by 0.30 Å² (2.0%), but that is too few to judge. BEB on G₀W₀'s levels is off by 9.7%.", "The rates, and the cross sections away from the peak, aren't checked.", "On 23 measured first photoelectron bands of transition metals' compounds (mostly closed shells), G₀W₀ is off by a mean of 0.25 eV (2.6%) and at most 0.7 eV, which passes the limit of 5% that was set beforehand. Their deeper levels aren't checked.", "On 16 measured polarisabilities (of hydrides, halides, three metallocenes and OsO4), ωB97M-V is off by a mean of 0.31 Å³ (3.6%), which passes the limit of 6% that was set beforehand, as do its trends. It had no case like this one, so this counts as unchecked."], "doubts": ["Some of these results are doubtful; see the notes after them."], "vertical_ionisation_energy_eV": {"ωB97M-V": 6.67, "PBE0-D3(BJ)": 6.58, "r²SCAN-D4": 6.62, "B2GP-PLYP-D3(BJ)": 6.48, "CCSD(T)": 6.6}, "Hartree–Fock_orbitals_[binding_eV,kinetic_eV,electrons]": [[7.9, 24.7, 2, "moved to the ionisation energy"], [10.3, 39.4, 4], [12.1, 19.0, 2], [13.0, 33.0, 4], [13.5, 39.6, 2], [13.8, 28.4, 2], [14.7, 26.8, 4], [16.3, 26.8, 4], [16.7, 32.1, 2], [19.7, 41.7, 2], [25.2, 34.8, 4], [26.4, 47.8, 2], [31.2, 42.4, 2], [49.3, 46.8, 4], [50.3, 45.4, 2], [88.3, 35.9, 2], [305.4, 435.9, 8], [422.6, 602.0, 2]], "BEB_cross_section_Å²": {"8 eV": 0.553, "10 eV": 1.34, "12 eV": 2.34, "15 eV": 4.47, "20 eV": 8.68, "30 eV": 14.3, "50 eV": 18.4, "70 eV": 19.1, "100 eV": 18.3, "200 eV": 14.2, "500 eV": 8.26, "1000 eV": 4.99}, "its_peak": {"eV": 68, "Å²": 19.1}, "BEB_rate_coefficient_for_Maxwellian_electrons_m³_per_s": {"kT = 2 eV": {"value": 1.6e-15, "with_the_methods'_highest_and_lowest_ionisation_energies": [1.6e-15, 1.8e-15]}, "kT = 3 eV": {"value": 8e-15, "with_the_methods'_highest_and_lowest_ionisation_energies": [8e-15, 8.6e-15]}, "kT = 5 eV": {"value": 3.7e-14, "with_the_methods'_highest_and_lowest_ionisation_energies": [3.7e-14, 3.8e-14]}, "kT = 10 eV": {"value": 1.5e-13, "with_the_methods'_highest_and_lowest_ionisation_energies": [1.5e-13, 1.6e-13]}}, "on_G₀W₀'s_levels": {"G₀W₀_levels_[binding_eV,kinetic_eV,electrons,make-up]": [[6.8, 24.8, 2, "49% Ta 5d, 40% Ta 6s"], [9.6, 41.0, 4, "50% N 2p, 25% Ta 5d"], [11.1, 19.8, 2, "57% H 1s, 23% Ta 5d"], [12.2, 33.6, 4, "60% C 2p, 28% H 1s"], [12.5, 40.4, 2, "42% C 2p, 26% N 2p"], [13.1, 29.2, 2, "57% C 2p, 41% H 1s"], [13.9, 27.4, 4, "58% C 2p, 34% H 1s"], [15.2, 27.6, 4, "65% C 2p, 24% H 1s"], [15.4, 33.4, 2, "48% C 2p"], [17.6, 42.6, 2, "29% C 2p, 22% H 1s"], [22.3, 35.6, 4, "47% C 2s, 32% H 1s"], [22.7, 48.3, 2, "32% N 2s, 24% C 2s"], [26.6, 42.8, 2, "47% C 2s, 22% N 2s"], [44.8, 46.3, 6, "97% Ta 5p", "DFT's"], [79.1, 36.4, 2, "97% Ta 5s", "DFT's"], [279.6, 435.5, 8, "99% C 1s", "DFT's"], [391.5, 601.3, 2, "100% N 1s", "DFT's"]], "BEB_cross_section_Å²": {"8 eV": 0.46, "10 eV": 1.31, "12 eV": 2.55, "15 eV": 5.23, "20 eV": 10.0, "30 eV": 16.1, "50 eV": 20.5, "70 eV": 21.0, "100 eV": 20.1, "200 eV": 15.5, "500 eV": 8.97, "1000 eV": 5.4}, "its_peak": {"eV": 66, "Å²": 21.1}, "BEB_rate_coefficient_for_Maxwellian_electrons_m³_per_s": {"kT = 2 eV": 1.6e-15, "kT = 3 eV": 8.6e-15, "kT = 5 eV": 4.1e-14, "kT = 10 eV": 1.7e-13}, "agreement": "Its first level, at 6.82 eV, is 2% above ωB97M-V's vertical ionisation energy. Its peak is 10% above that on Hartree–Fock's levels, and its rate at kT = 3 eV is 9% above theirs."}, "in_ωB97M-V": {"dipole_moment_D": 1.0, "mean_polarisability_Å³": 19.6}, "atoms_in_ωB97X-D3(BJ)_Å": "Ta 0.000 0.000 0.000; C -1.086 3.569 1.152; C -1.943 2.452 0.540; C -2.500 2.890 -0.821; C -3.088 2.075 1.490; N -1.108 1.290 0.342; H -0.254 3.823 0.479; H -0.665 3.243 2.116; H -1.691 4.474 1.322; H -3.092 2.078 -1.272; H -3.146 3.775 -0.710; H -1.676 3.139 -1.508; H -2.688 1.739 2.459; H -3.689 1.258 1.062; H -3.748 2.940 1.665; H 1.180 0.720 -1.138", "notes_on_the_results": {"doubts": ["The methods disagree on the spin of Ta(NtBu)H: the triplet is lower in PBE0-D3(BJ), by up to 0.04 eV. The relaxed Ta(NtBu)H is taken as the singlet in every method.", "In ωB97M-V, Ta(NtBu)H is a mixture of spins (⟨S²⟩ is 0.61, against 0.00 for a pure singlet), and no energy is corrected for that.", "The run of Ta(NtBu)H with spin–orbit coupling didn't converge in its own spin, so its values lack that shift."]}, "run_times": ["ωB97X-D3(BJ) relaxations of a neutral species, with its vibrations, and its single points in four functionals and with spin–orbit coupling, and its ions at that structure, its Hartree–Fock orbitals and its dipole in small fields, in PySCF (16 atoms): 1,774 s on 8 vCPUs (AMD EPYC).", "ωB97X-D3(BJ) single points of a neutral and its cation, with the neutral's Hartree–Fock orbitals and G0W0 levels, in PySCF (16 atoms): 209 s on 8 vCPUs (Intel Xeon)."]}